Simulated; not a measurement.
{"formula": "CaNi5", "space_group": "P6/mmm", "property": "magnetocrystalline anisotropy and orbital moments", "method": {"name": "r²SCAN with spin–orbit coupling, in the projected form, by second variation, summed by tetrahedra, without the spins' canting", "program": "dft", "known_error": "On 20 ferromagnetic metals in our tests, given their measured structures and orders, it had the measured easy direction for 16 and the anisotropy constant within a factor of two for 10, but another order can reverse its sign. r²SCAN has no unique form for spins that can tilt. On 60 random magnets with small cells, in the DFT code but with smearing, older PAW data and coarser k-meshes, the spin–orbit part in its multicollinear form, which we trust less, differed from the projected form's by a median of 21%, and had the other sign for 6."}, "notes": ["The anisotropy field is 2K/M, the magnetic hardness is √(K/μ₀M²), and the bound on the energy product is for a coercivity as large as that field.", "The anisotropy is for 0 K, and includes the dipolar energy. We haven't tested the orbital moments against measurements.", "An element's sites are numbered as they come in the structure.", "The remaining notes are on the crystal's structure and ground state.", "r²SCAN can give a metal moments that are too large, or that the real one lacks, and can choose the wrong order."], "values": {"anisotropy_constant_MJ_per_m3": 0.86, "anisotropy_energy_meV_per_magnetic_atom": 0.086, "easy_axis": "c", "direction_is_clear_of_the_k_point_error": true, "anisotropy_field_T": 5.9, "magnetic_hardness_parameter": 2.82, "bound_on_the_energy_product_kJ_per_m3": 27, "spin_magnetisation_T": 0.37, "orbital_moments_μB": {"spins along c": {"Ca": -0.002, "Ni1": 0.049, "Ni2": 0.048}, "spins along a": {"Ca": -0.001, "Ni1": 0.053, "Ni2": 0.04}}}, "structure": {"cell": {"a": 4.88, "c": 3.891}, "sites": [["Ca", "1a", 0, 0, 0], ["Ni", "2c", "1/3", "2/3", 0], ["Ni", "3g", 0.5, 0, 0.5]], "relaxed_in": "r²SCAN", "starting_structure": "a calculated one from the Materials Project"}, "ground_state": {"method": "r²SCAN", "program": "dft", "energy_above_hull_meV_per_atom": 1, "magnetic_order": "ferromagnetic"}, "notes_on_the_results": {"notes": ["Spin–orbit coupling is added to the collinear state by second variation. In r²SCAN the spin moments within atomic spheres are Ca −0.05, Ni1 0.56, Ni2 0.62 μB.", "The easy axis is c. Spins at right angles to it, along a, cost 0.086 meV per magnetic atom more, so K = 0.86 MJ/m³, to within about 0.11 from the k-points and how they are summed.", "In meV per magnetic atom, the energy along a less that along c is made of +0.107 from spin–orbit coupling in second variation with smearing, −0.023 from removing the smearing and +0.002 from the dipolar fields between the atoms (without a sample's shape). Half the change in each element's spin–orbit energy is Ca +0.001, Ni +0.106. That splits what two elements cause together equally between them, and would add up to the first part if second order were exact.", "Orbital moments are means over a site's atoms, projected on orthogonalised (Löwdin) atomic orbitals, in second variation, and positive where parallel to the atom's spin.", "The dipolar part is summed over the spin density of the run without spin–orbit coupling. It leaves out each atom's field on itself, taking an atom to be all the points that lie nearest to it.", "In its projected form, r²SCAN sees the spin density only along the direction that is being tested, so a tilt of the spins away from that direction has no exchange field. Symmetry lets the spins cant when they lie along some of these directions. The projected form leaves out the energy of that canting, which can exceed the whole anisotropy, and reverse its sign.", "The finest k-mesh has 17,280 points. The directions' energies are summed on it by tetrahedra, which have no smearing but converge more slowly with the k-mesh. The density, the spin and orbital moments and the elements' shares have a Gaussian smearing of 0.1 eV. The PAW data and the cutoff, of 528 eV, are the defaults of the DFT code."]}, "run_times": {"this_property": ["r²SCAN single point (6 atoms, 640 k-points, spin-polarised): 30 s on 4 vCPUs (Intel Xeon).", "NumPy and SciPy, dipolar sum over the spin density: 5 s on 4 vCPUs (Intel Xeon).", "r²SCAN single point with force-theorem magnetic anisotropy, continued from the converged state, 2 runs (6 atoms, 640 k-points, spin-polarised): 4.1 min (5,120-point k-mesh for the non-self-consistent bands) and 8.9 min (17,280-point k-mesh for the non-self-consistent bands) on 4 vCPUs (Intel Xeon).", "Together these used 54 vCPU-minutes."]}}